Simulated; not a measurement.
{"formula": "Pd3Cu2Au7", "space_group": "Fmmm", "property": "relaxed structure and formation energy", "method": {"name": "r²SCAN", "program": "dft", "known_error": "On alloys and other crystals with few anions or none in our tests, it missed measured formation enthalpies by 0.05 eV per atom and volumes by 1.5% on average. Its competing phases and elements may have used any of our builds. Put on one zero, their energies agreed within 0.13 meV per atom in nine of ten, but about one magnetic run in fifty ended in another state."}, "notes": ["The values with spin–orbit coupling rest on a further run, with no atom moved. All the others leave it out.", "The hull is built from a list of measured and predicted phases of these elements, in the same method. Most of those were relaxed by a learned potential and then loosely by DFT, which in a few left the potential's cell as it was.", "In our tests the cohesive energies of 22 transition metals missed by 0.4 eV per atom on average, and a compound carries its elements' errors in proportion.", "The states at the Fermi level are averaged over about 0.1 eV.", "A label such as Pd1 counts that element's sites, in the structure's order.", "The formation energy is relative to fcc Pd (ferromagnetic in r²SCAN, unlike the real metal; the moments lower that metal by about 10 meV per Pd atom), fcc Cu and fcc Au.", "Our list of phases has no other structure of this formula, so none was compared."], "values": {"formation_energy_eV_per_atom": -0.09, "energy_above_hull_meV_per_atom": 19, "cohesive_energy_eV_per_atom": 3.76, "band_gap_eV": 0.0, "states_at_fermi_level_per_eV_per_atom": 0.29, "unenhanced_sommerfeld_coefficient_mJ_per_K2_per_mol_of_atoms": 0.69, "density_g_per_cm3": 15.86, "volume_Å3_per_atom": 15.93, "magnetic_order": "none", "formation_energy_with_spin_orbit_eV_per_atom": -0.1, "band_gap_with_spin_orbit_eV": 0.0, "states_at_fermi_level_with_spin_orbit_per_eV_per_atom": 0.3, "dimensions_of_bonding": 3, "is_polar": false, "nearest_neighbours_Å": {"Pd–Au": 2.77, "Cu–Au": 2.78, "Au–Au": 2.83}, "neighbours": {"Pd1": "10 Au (8 at 2.84 and 2 at 2.86 Å) and 2 Cu at 2.92 Å [cuboctahedron]", "Pd2": "9 Au (4 at 2.77, 4 at 2.79 and 1 at 2.95 Å) and 3 Cu (1 at 2.82 and 2 at 2.86 Å) [cuboctahedron]", "Cu": "8 Au (4 at 2.78 and 4 at 2.79 Å) and 4 Pd (1 at 2.82, 2 at 2.86 and 1 at 2.92 Å) [cuboctahedron]", "Au1": "8 Au at 2.84 Å and 4 Pd (2 at 2.86 and 2 at 2.95 Å) [cuboctahedron]", "Au2": "4 Pd at 2.77 Å, 4 Cu at 2.79 Å and 4 Au (2 at 2.83 and 2 at 2.86 Å) [cuboctahedron]", "Au3": "2 Cu at 2.78 Å, 4 Pd (2 at 2.79 and 2 at 2.84 Å) and 6 Au at 2.83 to 3.03 Å [cuboctahedron]"}, "shortest_distances_of_other_pairs_Å": {"Pd–Pd": 3.99}, "lowest_mixture_of_other_formulas": [{"formula": "PdAu3", "space_group": "P4/mmm", "share_of_atoms": 0.667, "formation_energy_eV_per_atom": -0.094, "structure_is_by_analogy": true}, {"formula": "PdCu2Au", "space_group": "I4/mmm", "share_of_atoms": 0.333, "formation_energy_eV_per_atom": -0.14, "structure_is_from": "OQMD"}], "energy_above_that_mixture_meV_per_atom": 19}, "structure": {"cell": {"a": 5.716, "b": 7.701, "c": 17.366}, "sites": [["Pd", "4a", 0, 0, 0], ["Pd", "8i", 0, 0, 0.3303], ["Cu", "8i", 0, 0, 0.1679], ["Au", "4b", 0, 0, 0.5], ["Au", "8f", 0.25, 0.25, 0.25], ["Au", "16j", 0.25, 0.25, 0.0871]], "relaxed_in": "r²SCAN", "before_relaxation": {"source": "a calculated one from the Alexandria database", "space_group": "C2/m", "cell": {"a": 5.7, "b": 8.079, "c": 9.013, "beta": 107.37}, "sites": [["Pd", "2a", 0, 0, 0], ["Pd", "4i", 0.3345, 0, 0.6597], ["Cu", "4i", 0.1661, 0, 0.3342], ["Au", "2b", 0, 0.5, 0], ["Au", "4h", 0, 0.2463, 0.5], ["Au", "8j", 0.1664, 0.2502, 0.8275]]}}, "notes_on_the_results": {"notes": ["DFT reaches this structure both by itself and after a learned potential has taken the relaxation's first steps. No distortion of lower symmetry was looked for, except any that an order of spins or orbitals brings, so the crystal may be unstable against one.", "The crystal's relaxation began in space group C2/m with 12 atoms in the primitive cell, and ended within 0.03 Å of the higher symmetry of space group Fmmm.", "No lower state came from starting with parallel spins."]}, "run_times": {"relaxation_and_ground_state": ["The learned potential PET-MAD, first guess at the structure, which DFT may not use (12 atoms): 12 s on 4 vCPUs (Intel Xeon).", "r²SCAN single point, 3 runs (12 atoms): from 13 s (45 k-points, spin-polarised) to 22 s (180 k-points, light settings) on 4 vCPUs (AMD EPYC), summing to 48 s.", "r²SCAN single point, 2 runs (12 atoms, 180 k-points, spin-polarised, light settings): 8 to 11 s each on 16 vCPUs (AMD EPYC).", "r²SCAN relaxation, 4 runs (12 atoms): from 8 s (75 k-points, 5 steps) to 26 s (576 k-points, 5 steps) on 16 vCPUs (AMD EPYC), summing to 79 s.", "r²SCAN single point with band energies (12 atoms, 294 k-points, bands at 304 k-points): 27 s on 16 vCPUs (AMD EPYC).", "r²SCAN single point with density of states (12 atoms, 96 k-points, 768-point k-mesh for the density of states): 19 s on 16 vCPUs (Intel Xeon).", "r²SCAN+SOC single point with density of states (12 atoms, 96 k-points, 768-point k-mesh for the density of states): 49 s on 16 vCPUs (AMD EPYC).", "Together these used 55 vCPU-minutes."]}}